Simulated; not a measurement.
{"formula": "BiBr2Cl", "space_group": "C2/m", "property": "lattice thermal conductivity", "of": {"temperature_K": 300}, "method": {"name": "the phonons' Boltzmann equation with three-phonon, four-phonon and isotope scattering, and wave-like tunnelling between branches, on forces from r²SCAN+rVV10", "program": "The DFT code, phono3py 4.13 and FourPhonon 1.3, with our own scripts for the force constants", "known_error": "Our test against measurement left out runs that failed such a check."}, "notes": ["Br and Cl are ordered here on sites with like surroundings, over which a real sample may mix them at random. The conductivity is the ordered model's. Scattering by disorder is left out, so the disordered alloy's may be several times lower, above all where it mixes unlike masses.", "Wavevectors q are in the reciprocal axes of the conventional cell. After ≡ comes the shortest equivalent one.", "The vibrations are calculated without spin–orbit coupling, which can shift them with such heavy atoms.", "The remaining notes are on the crystal's structure and ground state.", "Without spin–orbit coupling, the gap in r²SCAN+rVV10 of a compound of Pb, Bi or Po can be far wider than the real one, as it is in PbTe and Bi₂Te₃.", "With spin–orbit coupling a gap in r²SCAN+rVV10 is usually too narrow, so it needn't be nearer the real one than the gap without."], "caution": "Some of these results are doubtful; see the notes after them.", "values": {"conductivity_W_per_m_K": null}, "structure": {"cell": {"a": 7.15, "b": 12.079, "c": 6.732, "beta": 110.19}, "sites": [["Bi", "4g", 0, 0.1661, 0], ["Br", "8j", 0.2465, 0.1671, 0.7414], ["Cl", "4i", 0.2235, 0, 0.2469]], "relaxed_in": "r²SCAN+rVV10", "starting_structure": "a calculated one, made by putting other elements into a structure from the Materials Project or the Crystallography Open Database and relaxing it with the learned potential PET-OMat"}, "ground_state": {"method": "r²SCAN+rVV10", "program": "dft", "energy_above_hull_meV_per_atom": 13, "magnetic_order": "none"}, "notes_on_the_results": {"notes": ["The conductivity isn't settled, since much of the heat would pass by tunnelling between modes, which this method overestimates in a crystal of weakly bound layers, chains or molecules.", "The solution itself came to 0.46 W/(m K), as a mean over directions. That and the figures below may be far off, and count as no values. The force constants were fitted to the forces in 178 randomly displaced supercells, with Born charges found by perturbation theory with r²SCAN.", "By direction, the solution came to 0.56 W/(m K) along a, 0.50 along b and 0.36 along c, and its principal values are 0.33, 0.50 and 0.56. The lowest lies along the normal to a and b. The lowest isn't settled, since much of it is tunnelling between modes, which this method overestimates across weakly bound layers or chains.", "The heat capacity is 1.18 MJ/(m³ K). In displacements as large as classical thermal motion's, the cubic forces are 24% of the harmonic ones. The strongest bonds set that figure, which says little of a loosely held atom. Over all the modes, most of which carry little heat, the phonons' widths are on average 7.4% of their frequencies. Four-phonon collisions make 23% of the scattering of those that carry the heat.", "Half of the heat is carried by phonons below 21 cm⁻¹, and nine tenths below 127, in a spectrum that reaches 231 and whose widest gap runs from 83 to 97. Half is carried by free paths of over 5.4 nm, in modes that hold 2.3% of the heat capacity. Half is carried by phonons that are faster than 1.0 km/s, and half by those that live longer than 5.1 ps. These medians follow whichever modes still carry the heat, so more scattering can raise them.", "By frequency, in steps of 20 cm⁻¹ from zero, the shares of the heat are 47, 25, 8, 4, 0, 3, 4, 2 and 2%, with 4% above 180. By branch, counted from the lowest at each wavevector, the first 6 carry 21, 23, 24, 6, 2 and 2%, and the other 18 together 23%.", "These are the 8 modes with the largest shares of the heat on this mesh of 1,210 wavevectors, each with its number of equivalent wavevectors, its frequency, speed and lifetime, and their joint share: branch 3 at q = (1/11, 0, 0), ×2, 9 cm⁻¹, 1.9 km/s, 41 ps, 1.7%; branch 3 at q = (0, 1/5, 0), ×2, 13 cm⁻¹, 2.3 km/s, 21 ps, 1.7%; branch 3 at q = (0, 0, 1/11), ×2, 9 cm⁻¹, 1.8 km/s, 36 ps, 1.5%; branch 3 at q = (1/11, 1/5, 0), ×4, 14 cm⁻¹, 2.0 km/s, 15 ps, 1.4%; branch 3 at q = (0, 1/5, 1/11), ×4, 14 cm⁻¹, 2.0 km/s, 14 ps, 1.4%; branch 3 at q = (1/11, 0, −1/11), ×2, 10 cm⁻¹, 1.9 km/s, 26 ps, 1.2%; branch 3 at q = (1/11, 1/5, −1/11), ×4, 15 cm⁻¹, 1.9 km/s, 13 ps, 1.2%; branch 2 at q = (1/11, 0, −1/11), ×2, 6 cm⁻¹, 1.2 km/s, 65 ps, 1.1%. The modes nearest Γ also stand for the longer waves that the mesh misses, so their shares, and those of the lowest frequencies, depend on the mesh. The four-phonon rates are sampled at random, so the lifetime and share of a mode that is scattered mostly that way can be far off.", "It would be 24% higher without four-phonon scattering, the same with one isotope of each element, and the same by relaxation times, which treat every collision as resisting the flow. Tunnelling between modes gives 26% of it, or 0.12 W/(m K), which is left out of the shares of the heat above. Our own correction for the longest sound waves, which phono3py's mesh samples poorly, gives 6% of the conductivity. In grains of 100 nm, whose walls scatter every phonon, it is 0.42 W/(m K), or 91% as much. That includes 0.12 W/(m K) of tunnelling, which was calculated again with the walls' scattering added to the modes' widths. Of the heat in those grains, tunnelling aside, half is carried below 23 cm⁻¹ and nine tenths below 134, and the lowest three branches carry 63%. Tunnelling isn't calculated again for the mean values without four-phonon scattering and with one isotope of each element, but is held at 0.12 W/(m K).", "By the fitted force constants, the lowest optical mode at Γ is 34 cm⁻¹, with 49% of its kinetic energy on Br and 46% on Bi; and the lowest mode of the waves that double the cell, at the zone-boundary point q = (1, 0, 0) ≡ (0, 1, 0), is 8 cm⁻¹, with 63% of its kinetic energy on Br and 35% on Bi. Under 40 cm⁻¹ the fit can be off by tens of cm⁻¹, and can hide a weak instability. A mode can be low because its atoms are heavy, so these shares needn't show which atom is held most loosely.", "At 300 K its phonons are strongly damped. Heat then also shifts their frequencies, which is left out, and can change the value by a third or more.", "Its harmonic spectrum, by frozen waves, leaves it unsettled whether any mode is imaginary.", "The remaining notes are on the crystal's structure and ground state.", "Learned potentials relaxed some other structures of this formula and put them higher, and DFT didn't calculate them, so one may still be lower."]}, "run_times": {"this_property": ["Drawing of randomly displaced supercells: 1 s on 4 vCPUs (AMD EPYC).", "r²SCAN+rVV10 single point, 56 runs: from 4 s (40 atoms, 4 k-points) to 23 s (40 atoms, 9 k-points) on 16 vCPUs, summing to 8.9 min.", "r²SCAN+rVV10 single point, 126 runs: from 14 s (24 atoms, 4 k-points) to 36 s (32 atoms, 4 k-points) on 4 vCPUs (Intel Xeon), summing to 52 min.", "r²SCAN DFPT permittivity and Born charges with their ground state (8 atoms, 36 k-points, further k-points of its own for the field's response): 13 s on 16 vCPUs (Intel Xeon).", "phono3py and FourPhonon, phonon Boltzmann transport with three-phonon scattering and randomly sampled four-phonon processes, after a fit of force constants to given forces (8 atoms, 1,210 three-phonon q-points): 6.2 min on 16 vCPUs (AMD EPYC).", "Together these used 7.5 vCPU-hours."]}}